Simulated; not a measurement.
{"formula": "Rb3Sc3TiSe8", "space_group": "R-3m", "property": "spin–orbit splittings at the band edges", "method": {"name": "r²SCAN with spin–orbit coupling", "program": "dft", "known_error": "In our tests on 11 semiconductors with no atom heavier than tellurium, r²SCAN's split-off energies were typically 5% under the measured ones (in Carrier and Wei, arXiv:cond-mat/0403409), while its gaps are usually too narrow, and its spin splittings have had only one test against measurement (Sakano et al., arXiv:1205.3005)."}, "notes": ["The bands, and so the gap, were made self-consistent with spin–orbit coupling, with no atom moved.", "The crystal has an inversion, which with time reversal keeps every level twofold, so no band's spins are split."], "caution": "Some of these results are doubtful; see the notes after them.", "values": {"r²SCAN_gap_without_the_coupling_eV": 0.87, "r²SCAN_gap_with_the_coupling_eV": 0.73, "valence_top_at": "Γ", "conduction_bottom_at": "Γ", "valence_spin_splitting_meV": 0, "valence_spin_splitting_coefficient_α_eV_Å": 0, "conduction_spin_splitting_meV": 0, "conduction_spin_splitting_coefficient_α_eV_Å": 0}, "structure": {"cell": {"a": 7.763, "c": 24.044}, "sites": [["Rb", "9d", 0.5, 0, 0.5], ["Sc", "9e", 0.5, 0, 0], ["Ti", "3a", 0, 0, 0], ["Se", "6c", 0, 0, 0.2708], ["Se", "18h", 0.1609, 0.8391, 0.0609]], "relaxed_in": "r²SCAN+rVV10", "starting_structure": "a calculated one from the Alexandria database"}, "ground_state": {"method": "r²SCAN+rVV10", "program": "dft", "energy_above_hull_meV_per_atom": 11, "magnetic_order": "none"}, "notes_on_the_results": {"notes": ["Without the coupling, the valence edge at Γ has three levels within 692 meV. With it, the second pair of levels there lies 231 meV lower than the first, and the third 897 meV lower. The closest fit to one threefold level has a split-off energy of 424 meV. That doesn't count as a value, since levels so far apart may be unrelated, and fit by chance.", "Without the coupling, the conduction edge at Γ has three levels within 61 meV. With it, the second pair of levels there lies 54 meV higher than the first, and the third 73 meV higher. The closest fit to one threefold level has a split-off energy of 25 meV. That doesn't count as a value, since unrelated levels can fit so small an energy by chance.", "The remaining notes are on the crystal's structure and ground state.", "At its size, the gap in r²SCAN+rVV10 is typically 20 to 40% too narrow, by our tests, and can be under half the real one."]}, "run_times": {"this_property": ["r²SCAN single point, 2 runs (15 atoms): 13 s (25 k-points) and 24 s (108 k-points) on 4 vCPUs (Intel Xeon).", "r²SCAN single point with band energies (15 atoms, 4×4×4 k-mesh, bands at 50 k-points): 18 s on 16 vCPUs (Intel Xeon).", "r²SCAN single point with band energies (15 atoms, 4×4×4 k-mesh, bands at 3 k-points): 22 s on 4 vCPUs (Intel Xeon).", "r²SCAN+SOC single point with band energies (15 atoms, 50 k-points, with a search for the band edges over many further k-points): 14 s on 16 vCPUs (AMD EPYC).", "Together these used 12 vCPU-minutes."]}}